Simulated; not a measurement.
{"formula": "La2CoGa6", "space_group": "Fm-3m", "property": "magnetic moments under pressure", "method": {"name": "r²SCAN, from cells of slightly less and more volume with the shape and atoms relaxed, at 0 K", "program": "dft", "known_error": "In our tests of r²SCAN on three strongly magnetic metals, the net moment's fall with pressure was within 12% of the measured one in two of them, but three times too small in YFe₂, and in 29 crystals whose d ln m/d ln V was 1 or more, another meta-GGA found no magnetic order in half, and typically differed by a factor of two in the rest."}, "notes": ["The remaining notes are on the crystal's structure and ground state.", "r²SCAN puts the magnetic metals Cr, Fe and Co too low in energy beside many of their compounds, so one that has been made can seem unstable, most of all where that element is among its competing phases."], "caution": "The crystal's structure or ground state is in some doubt; see the notes after the results.", "structure": {"cell": {"a": 8.884}, "sites": [["La", "8c", 0.25, 0.25, 0.25], ["Co", "4a", 0, 0, 0], ["Ga", "24e", 0.2802, 0, 0]], "relaxed_in": "r²SCAN", "starting_structure": "a calculated one from the Alexandria database"}, "values": {"log_moment_slope_with_log_volume": 21.7, "hydrostatic_bulk_modulus_GPa": 78.3}, "ground_state": {"method": "r²SCAN", "program": "dft", "energy_above_hull_meV_per_atom": 69, "magnetic_order": "antiferromagnetic", "kind_of_order_is_decided_in_this_method": false}, "notes_on_the_results": {"notes": ["With 2% less and more volume (steps of 0.02 in ln V), and the shape and atoms relaxed, in the same magnetic order, the pressure changes by +1.66 and −1.47 GPa, which is a bulk modulus of 78.3 GPa.", "The integral of the spin density's size, which is 0.10 μB per atom, changes by −49.09% when squeezed and by +37.83% when stretched, so d ln m/d ln V is 21.73.", "The remaining notes are on the crystal's structure and ground state.", "The magnetic order is undecided, since the lowest states are too close to rank with confidence. Only some starts reach its moments, and DFT often gives such a metal moments that the real one lacks, so this one's may not be real."]}, "run_times": {"this_property": ["r²SCAN relaxation in a fixed cell, 6 runs (18 atoms, 256 k-points, spin-polarised): from 36 s (2 steps) to 61 s (3 steps) on 16 vCPUs (AMD EPYC), summing to 4.8 min."]}}